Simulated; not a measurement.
{"formula": "SnSi23", "space_group": "Pm-3n", "property": "plasma frequency and Fermi velocity", "method": {"name": "r²SCAN", "program": "The DFT code and BoltzTraP2 26.3.1", "known_error": "In our tests on 28 metals, its plasma frequencies missed the measured ones by 13% in the median and were mostly too high, most of all in the magnets Fe and FeSn, at 1.7 and 2.6 times the measured."}, "notes": ["BoltzTraP2 interpolated the bands from 408 irreducible k-points. The sums over the Fermi surface are at 300 K, without spin–orbit coupling. The plasma frequency is Drude's, unscreened. All electrons are taken to have one mean free path λ, which isn't calculated. Correlations that make electrons heavier are left out.", "The remaining notes are on the crystal's structure and ground state.", "r²SCAN puts grey tin, the reference for Sn, about 0.1 eV per atom too far below white tin, the metal (against the real difference in Mehl et al., arXiv:2010.07168). So a metal's formation energy can be about 0.1 eV too high for each Sn atom, as our fit to measured intermetallics also finds, with a wide scatter. That changes its energy above the hull only where elemental Sn is a competing phase."], "structure": {"cell": {"a": 10.201}, "sites": [["Sn", "2a", 0, 0, 0], ["Si", "6c", 0.25, 0, 0.5], ["Si", "16i", 0.1831, 0.1831, 0.1831], ["Si", "24k", 0, 0.3085, 0.1171]], "relaxed_in": "r²SCAN", "starting_structure": "a calculated one from the Alexandria database"}, "values": {"plasma_frequency_eV": 1.88, "rms_fermi_velocity_1e5_m_per_s": 3.71, "resistivity_times_mean_free_path_1e-16_ohm_m2": 55.8}, "ground_state": {"method": "r²SCAN", "program": "dft", "energy_above_hull_meV_per_atom": 150, "magnetic_order": "none"}, "notes_on_the_results": {"notes": ["On their own k-mesh, these sums have 0.22 states per eV and atom at the Fermi level.", "The remaining notes are on the crystal's structure and ground state.", "The ground state's Fermi level lies about 0.6 eV above a gap of about 0.5 eV, with 4 electrons between them for every 48 atoms."]}, "run_times": {"this_property": ["r²SCAN single point with band energies, 11 runs (48 atoms, 54 k-points): from 15 s (bands at 10 k-points) to 2.3 min (bands at 320 k-points) on 16 vCPUs, summing to 14 min.", "BoltzTraP2, band interpolation and Boltzmann transport, 6 runs (48 atoms): from 2 s (6 bands, 19 irreducible k-points) to 5 s (6 bands, 408 irreducible k-points) on 4 vCPUs (Intel Xeon), summing to 18 s.", "Together these used 3.8 vCPU-hours."]}}